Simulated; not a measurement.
{"material": "Sc3AlC", "space_group": "Pm-3m (221)", "method": "Plane-wave PAW DFT in our DFT code, on a perfect, fully ordered crystal, which may really be disordered, or stable only at another pressure or temperature. The main method, r²SCAN, relaxed it at 0 K within its space group, and searched its primitive cell for a lower electronic or magnetic state. Its Fermi surface is in r²SCAN, PBEsol, LAK (the meta-GGA of Lebeda, Aschebrock and Kümmel) and HSE06, all from that structure and any moments, with no further search. Spin–orbit coupling is left out unless it's named. The interpolated bands were cut into sheets at a row of energies, for a thermal mean at 295 K, and Chambers's formula was summed over the electrons' semiclassical orbits on them, without magnetic breakdown. Except in any section on phonons, the scattering isn't calculated. Every state is assumed to have either the same mean free path λ or the same relaxation time, whose size then cancels from the weak-field Hall coefficient.", "definitions": "The Hall tensor R is that of E = (R B) × J, and is negative for electrons. Its mean is a third of its trace. The Hall density is 1/|eR|, from that mean, and counts the carriers only for a single round pocket. ρλ is the resistivity times an equal path, and its mean is that of the mean conductivity. The Hall mobility is the size of the mean R over the mean resistivity, so in an anisotropic metal it mixes directions. It's left out where the anisotropy is extreme, or puts it above the mobility for every choice of axes. The ballistic conductance is per area of the named plane. x lies along a, y in the plane of a and b, and z at right angles to both.", "tests": "Our tests, as shares of a Hall tensor's largest component (or of 0.5e-10 m³/C, if that is more), for assumed scattering: in the main method, finer meshes and sheets moved about 4,000 metals' tensors at 0 K by a median 0.3%, about one in 100 by over 10%, and the worst by 56%. Our own sum over the triangles stands in for the orbits where the usual sheets failed, where ρλ differs over tenfold between directions, or where the tensors at 0 and 295 K lie very far apart. In PBEsol, VASP with BoltzTraP2 repeated 131 cells of up to 8 atoms within a median 2.5% for equal paths and 5% for equal times, though a tenth were over about 20% off, and the worst 73%. The finer settings moved the mean transverse magnetoresistance at 100 T nm by a median 0.3% of itself and up to 20%, where it's over 0.001%. HSE06's k-mesh is twice as coarse as the others', and neither it nor the phonons' meshes were tested.", "lab_check": "Our Hall coefficients missed their lab check, which was fixed beforehand for equal paths. In 15 nonmagnetic compounds at room temperature, two of them silicides and none an aluminide, the main method's differed from the measured ones by a median 59%, with one sign wrong, and 5 of 14 elements' signs were wrong too. For equal times the compounds' differed by 57%, with no sign wrong. With the phonons' own scattering they differed by 39%, with no sign wrong, in the 14 that gave a value. Most of the measurements are of films or were read off figures, and three doubtful ones were left out. Other studies of three of our worst misses, which we looked for only afterwards, differ from those used by up to tenfold and lie nearer to ours, so these figures may overstate our errors up to twofold.", "series": ["Crystals in Pm-3m with 1 Al, 1 C and 3 X in the primitive cell: Hall coefficients", "Crystals in Pm-3m with 1 C, 3 Sc and 1 X in the primitive cell: Hall coefficients"], "doubts": ["Some of these results are doubtful; see the notes after them."], "with_the_phonons'_scattering": {"method": "The linearised Boltzmann equation was solved at 295 K, at each functional's own 0 K lattice and without spin–orbit coupling, with harmonic phonons and their couplings from density-functional perturbation theory. It leaves out thermal expansion, anharmonicity, defects and all other scattering. The mean free path is ρλ over the resistivity, averaged over three axes.", "by_method": {"r²SCAN": {"Hall_coefficient_1e-10_m3_C": -108.0, "resistivity_uohm_cm": 31.8, "mean_free_path_nm": 51.5, "Hall_mobility_cm2_V_s": 340.0, "cell_lengths_A": [4.502, 4.502, 4.502]}}, "the_resistivity's_lab_check": "This method missed its lab check. At room temperature the main method differed from the measured phonon-limited resistivities of 10 compounds by a factor of 1.6 on average (7 too low). Studies of one compound can differ by 70%. It differed from 16 less certain values, most of which include defects' resistance, by a factor of 1.9 on average (15 too low)."}, "Hall_coefficient_at_295_K_for_assumed_scattering_1e-10_m3_C": {"r²SCAN": {"equal_mean_free_paths": -100.0, "equal_relaxation_times": -160.0}, "PBEsol": {"equal_mean_free_paths": -92.2, "equal_relaxation_times": -243.0}, "LAK": {"equal_mean_free_paths": -94.7, "equal_relaxation_times": -119.0}, "HSE06": {"equal_mean_free_paths": -110.0, "equal_relaxation_times": -127.0}}, "its_mean_for_equal_paths": {"sign": "All 4 methods with a value have it negative, though they share that assumption.", "range_across_methods_1e-10_m3_C": 17.8, "as_percent_of_their_mean_size": 18.0}, "from_that_mean": {"r²SCAN": {"sign": "as of electrons", "Hall_density_1e22_per_cm3": 0.0624, "Hall_density_per_atom": 0.0114, "Hall_mobility_for_each_nm_of_path_cm2_V_s": 6.1}, "PBEsol": {"sign": "as of electrons", "Hall_density_1e22_per_cm3": 0.0677, "Hall_density_per_atom": 0.0124, "Hall_mobility_for_each_nm_of_path_cm2_V_s": 5.0}, "LAK": {"sign": "as of electrons", "Hall_density_1e22_per_cm3": 0.0659, "Hall_density_per_atom": 0.012, "Hall_mobility_for_each_nm_of_path_cm2_V_s": 6.37}, "HSE06": {"sign": "as of electrons", "Hall_density_1e22_per_cm3": 0.0565, "Hall_density_per_atom": 0.0103, "Hall_mobility_for_each_nm_of_path_cm2_V_s": 6.83}}, "by_band_in_r²SCAN_for_equal_paths": {"about": "The bands near the Fermi level, upwards in energy, but for those with next to no part. Two that a screw axis sticks together on a face of the zone count as one.", "bands": [{"percent_of_the_conductivity": 0.0, "part_of_the_mean_Hall_coefficient_1e-10_m3_C": 0.164}, {"percent_of_the_conductivity": 39.0, "part_of_the_mean_Hall_coefficient_1e-10_m3_C": 56.6}, {"percent_of_the_conductivity": 60.7, "part_of_the_mean_Hall_coefficient_1e-10_m3_C": -156.0}, {"percent_of_the_conductivity": 0.2, "part_of_the_mean_Hall_coefficient_1e-10_m3_C": -0.541}]}, "magnetoresistance": {"about": "The rise of the resistivity in a field, in % and to no finer than 0.001, for equal paths. It depends only on the field times the path. A mean is over fields and currents along x, y and z. These values have no lab check.", "transverse_mean": {"r²SCAN": {"100 T nm": 4.7, "1000 T nm": 160.0}, "PBEsol": {"100 T nm": 5.2, "1000 T nm": 160.0}, "LAK": {"100 T nm": 4.3, "1000 T nm": 160.0}, "HSE06": {"100 T nm": 4.4, "1000 T nm": 170.0}}, "longitudinal_mean": {"r²SCAN": {"100 T nm": 1.0, "1000 T nm": 10.0}, "PBEsol": {"100 T nm": 0.97, "1000 T nm": 8.6}, "LAK": {"100 T nm": 0.95, "1000 T nm": 9.9}, "HSE06": {"100 T nm": 0.96, "1000 T nm": 9.2}}}, "Fermi_surface": {"r²SCAN": {"rho_lambda_1e-16_ohm_m2": 164.0, "mean_speed_1e5_m_s": 2.55, "ballistic_conductance_1e15_S_m2": {"(001)": 0.0484, "(110)": 0.0442, "(111)": 0.0449}}, "PBEsol": {"rho_lambda_1e-16_ohm_m2": 185.0, "mean_speed_1e5_m_s": 1.92, "ballistic_conductance_1e15_S_m2": {"(001)": 0.0428, "(110)": 0.0395, "(111)": 0.0398}}, "LAK": {"rho_lambda_1e-16_ohm_m2": 149.0, "mean_speed_1e5_m_s": 2.96, "ballistic_conductance_1e15_S_m2": {"(001)": 0.0534, "(110)": 0.0487, "(111)": 0.0495}}, "HSE06": {"rho_lambda_1e-16_ohm_m2": 162.0, "mean_speed_1e5_m_s": 3.4, "ballistic_conductance_1e15_S_m2": {"(001)": 0.049, "(110)": 0.0447, "(111)": 0.0454}}}, "at_0_K": {"Hall_coefficient_1e-10_m3_C": {"r²SCAN": {"equal_mean_free_paths": -144.0, "equal_relaxation_times": -212.0}, "PBEsol": {"equal_mean_free_paths": -202.0, "equal_relaxation_times": -458.0}, "LAK": {"equal_mean_free_paths": -121.0, "equal_relaxation_times": -145.0}, "HSE06": {"equal_mean_free_paths": -135.0, "equal_relaxation_times": -150.0}}, "largest_change_of_a_component_with_finer_meshes_and_sheets_in_r²SCAN": {"equal_mean_free_paths": {"1e-10_m3_C": 0.13, "percent_of_the_largest_component": 0.1}, "equal_relaxation_times": {"1e-10_m3_C": 0.75, "percent_of_the_largest_component": 0.4}}}, "copper_calculated_likewise": {"Hall_coefficient_at_295_K_1e-10_m3_C": {"with_the_phonons'_scattering": {"r²SCAN": -0.399, "PBEsol": -0.389, "RPBE": -0.477}, "equal_mean_free_paths": {"r²SCAN": -0.357, "PBEsol": -0.358, "LAK": -0.35, "HSE06": -0.375}, "equal_relaxation_times": {"r²SCAN": -0.452, "PBEsol": -0.453, "LAK": -0.444, "HSE06": -0.472}}, "transverse_magnetoresistance_at_100_T_nm_percent": {"r²SCAN": 0.027, "PBEsol": 0.027, "LAK": 0.027, "HSE06": 0.028}}, "structure_in_r²SCAN": {"conventional_cell": {"lengths_A": [4.5023, 4.5023, 4.5023], "angles_deg": [90.0, 90.0, 90.0]}, "primitive_vectors_A": [[4.5023, 0.0, 0.0], [0.0, 4.5023, 0.0], [0.0, 0.0, 4.5023]], "fractional_sites": [["Sc", 0.0, 0.5, 0.5], ["Sc", 0.5, 0.0, 0.5], ["Sc", 0.5, 0.5, 0.0], ["Al", 0.0, 0.0, 0.0], ["C", 0.5, 0.5, 0.5]]}, "notes_on_the_results": {"doubts": ["In r²SCAN, PBEsol and HSE06 its Fermi surface is small, so a slight shift of its bands or slight doping could change these values greatly."]}, "run_times": ["r²SCAN relaxation of the crystal, with a search for lower electronic states, in our DFT code (5 atoms): 23 s on 32 vCPUs (Intel Xeon).", "r²SCAN Fermi sheets at 295 K, with their orbits in a magnetic field, in our DFT code (5 atoms): 34 s on 16 vCPUs (AMD EPYC 9755).", "r²SCAN Fermi sheets at 0 K, with their orbits in a magnetic field, in our DFT code, 2 runs (5 atoms): 7 to 17 s each on 16 vCPUs (AMD EPYC, Intel Xeon).", "PBEsol Fermi sheets at 295 K, with their orbits in a magnetic field, in our DFT code (5 atoms): 17 s on 16 vCPUs (AMD EPYC).", "PBEsol Fermi sheets at 0 K, with their orbits in a magnetic field, in our DFT code (5 atoms): 11 s on 16 vCPUs (Intel Xeon).", "LAK Fermi sheets at 295 K, with their orbits in a magnetic field, in our DFT code (5 atoms): 27 s on 16 vCPUs (Intel Xeon).", "LAK Fermi sheets at 0 K, with their orbits in a magnetic field, in our DFT code (5 atoms): 13 s on 16 vCPUs (Intel Xeon).", "HSE06 Fermi sheets at 295 K, with their orbits in a magnetic field, in our DFT code (5 atoms): 18 s on 16 vCPUs (AMD EPYC).", "HSE06 Fermi sheets at 0 K, with their orbits in a magnetic field, in our DFT code (5 atoms): 34 s on 16 vCPUs (Intel Xeon).", "r²SCAN phonons and their Hall coefficient, in our DFT code (5 atoms): 3,136 s on 32 vCPUs (AMD EPYC 9755)."]}